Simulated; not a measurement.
{"formula": "NaAlH3", "space_group": "Imm2", "property": "refractive index and optical absorption", "method": {"name": "r²SCAN by independent particles, moved to HSE06's gap, without excitons, local fields, phonons or spin–orbit coupling", "program": "dft", "known_error": "In our tests on 54 crystals with direct gaps over 1.2 eV, it missed the refractive index measured below the gap by 3% on average, while Abbe numbers were about a quarter too high, and absorption near the edge was often only half the measured."}, "notes": ["The onsets share the error of HSE06's gap. In our tests on 150 semiconductors to which it gave 1 to 4 eV, HSE06 missed the measured gap by 0.3 eV on average, and was up to about 1 eV too narrow in ionic ones.", "Coordinates of k are in the reciprocal axes of the conventional cell.", "The remaining notes are on the crystal's structure and ground state.", "The gap in r²SCAN is typically 20 to 30% too narrow, by our tests."], "structure": {"cell": {"a": 6.821, "b": 9.275, "c": 4.544}, "sites": [["Na", "4d", 0, 0.1847, 0], ["Al", "4c", 0.308, 0, 0.4277], ["H", "4c", 0.2077, 0, 0.1006], ["H", "8e", 0.2145, 0.1468, 0.5754]], "relaxed_in": "r²SCAN", "starting_structure": "a calculated one from the Alexandria database"}, "values": {"refractive_index_at_long_wavelengths": 1.8, "electronic_permittivity": 3.23, "refractive_index_at_589_nm": 1.87, "refractive_index_at_589_nm_by_polarisation": {"along a": 1.95, "along b": 1.86, "along c": 1.81}, "birefringence_at_long_wavelengths": 0.121, "birefringence_at_589_nm": 0.148, "abbe_number": 14, "onset_of_direct_absorption_at_1_per_μm_eV": 3.86, "onset_above_band_gap_eV": 0.69, "onset_of_direct_absorption_at_10_per_μm_eV": 4.21, "direct_absorption_at_589_nm_per_μm": 0, "efficiency_of_an_ideal_solar_cell_0.5_μm_thick_by_direct_absorption_percent": 0.1}, "ground_state": {"method": "r²SCAN", "program": "dft", "energy_above_hull_meV_per_atom": 55, "magnetic_order": "none"}, "notes_on_the_results": {"notes": ["Every transition is moved up by 0.49 eV, which makes the least direct gap 3.85 eV, as in HSE06. The band gap in HSE06 is 3.17 eV, and without phonons nothing is absorbed between the two.", "The transition across r²SCAN's least direct gap, at a point near k = (0.33, 0.5, 0.5), is weak: its Kane energy 2|p|²/m is 0.46 eV, as a mean over polarisations (0.00 along a, 0.78 along b and 0.61 along c). The first transition at that point whose mean Kane energy is 1 eV or more lies 0.83 eV higher.", "Some polarisation reaches 1 per μm at 3.85 eV, and at 4.04 eV all of them do, a spread of 0.19 eV. By axis, it is first reached at 4.04 eV along a, 3.85 eV along b and 3.85 eV along c.", "Up to 11 eV, the mean ε₂, smoothed by 0.1 eV, has peaks of 4.1 at 4.5 eV, 3.5 at 5.2 eV, 6.1 at 6.8 eV and 4.9 at 8.1 eV.", "Sunlight (AM1.5G) offers 1.1 mA/cm² above the band gap of 3.17 eV, of which a film 500 nm thick on a mirror, with no reflection at its front, absorbs 0.0 by direct transitions. With only the radiative loss of a perfect absorber with that gap, a film's efficiency would be 0.1%. With so indirect a gap a real film also absorbs with a phonon's help, as silicon does, and could be far more efficient."]}, "run_times": {"this_property": ["HSE06 single point with band energies (10 atoms, 75 k-points, bands at 5 k-points): 22 s on 16 vCPUs (Intel Xeon).", "r²SCAN single point with independent-particle optics (10 atoms, 144 k-points, 72-point k-mesh for the optics, 47 bands, k·p interpolation between the k-points): 38 s on 4 vCPUs (Intel Xeon).", "r²SCAN single point with independent-particle optics (10 atoms, 144 k-points, 1 k-point for the optics, 17 empty bands): 11 s on 4 vCPUs (Intel Xeon).", "Together these used 9.1 vCPU-minutes."]}}